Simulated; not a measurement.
{"series": "Non-metal atoms through graphene with a divacancy whose 4 rim atoms are replaced by O", "what_changes": "the atom", "about": "These values are gathered from the members' own records, and the series may have further members that aren't given here. A pair of members is compared in the methods that have both. The methods disagree on it if two put it in opposite orders, each by more than any stated margin, and it's otherwise too close to tell if one is within that margin. Signs are counted likewise. A percentage is null where the mean size is within the margin. Agreement between methods doesn't show that they're right.", "quantities": [{"quantity": "the barrier for one neutral atom to pass through, from where it lands on the upper face (0 where it falls into the opening; a low one can hide a deep trap, as it leaves out the energy to get away), in eV", "methods_and_checks": ["Plane-wave PAW DFT in VASP 6.6.1, on a neutral, free-standing sheet. r²SCAN+rVV10 (in TaS₂ and NbS₂, rev-vdW-DF2) relaxed the minima and paths, which the learned potential PET-MAD-S 1.6 proposed, and the other functionals are single points at its structures. Energies are static, with no zero-point terms. This kind missed its only measured barrier: r²SCAN+rVV10 gives 4.2 eV for H through flat graphene, four times the 1.0 eV that one lab infers for it (Sun et al., arXiv:1912.09220), perhaps of another process. H's binding to graphene is within 3% of a value inferred from its lifetime on graphite, and Si's bond in graphene's vacancy within 4% of its imaged length. Six of seven observed sites or moments are right. The exception is H on h-BN, which is seen on B in a thin film, and here rests unbonded. Nothing is checked for the chalcogenides, or for a barrier at a defect. The search can miss a lower path or minimum. Two random cases that were searched again, harder and from another seed, gave the same within 1 meV, which is too few to say how often. The cell's size is still untested for atoms. The other functionals are at the main one's lattice constant, so part of their spread is strain. In graphene and h-BN, RPBE gains about 0.8 eV for each Å by which the sheet's bonds lengthen in all, which can be most of a low barrier, and rev-vdW-DF2 a third of that. "], "members": [{"member": "H", "note": "There is no barrier to give, as no path gave a reliable top. The roughly relaxed images of a path with no reliable top rise to about 2.4 eV over the upper landing, in r²SCAN+rVV10 on the quicker settings, though they may have skipped a higher point, or lie over a lower way."}, {"member": "C", "note": "A trap lies on the path, out of which the atom has to climb about 5.9 eV in r²SCAN+rVV10, more than the barrier from above. In r²SCAN+rVV10 the top lies 1.8 eV under the free atom, so the barrier and any rate are only those of moving between two bound sites, and not of getting free. In r²SCAN+rVV10 the opening holds the atom 3.7 eV more tightly than the perfect sheet's face does, so getting away costs more than passing. The guest is one of the sheet's own elements, so it can fill an empty site, or change places with one of the sheet's atoms. Only its own passage was searched, and such an exchange may be far easier, so no rate is given. At the deepest minimum the final single point has a moment of 1.0 μB, and the search had 0.0, so the structure may not be that state's own.", "r²SCAN+rVV10": 0.92, "HSE06+D3(BJ)": 0.97, "rev-vdW-DF2": 0.73, "RPBE+D3(0)": 0.55}, {"member": "N", "note": "There is no barrier to give, as no path gave a reliable top."}, {"member": "O", "note": "In r²SCAN+rVV10 the top lies 1.8 eV under the free atom, so the barrier and any rate are only those of moving between two bound sites, and not of getting free. The guest is one of the sheet's own elements, so it can fill an empty site, or change places with one of the sheet's atoms. Only its own passage was searched, and such an exchange may be far easier, so no rate is given. On this very path the guest pushes a like atom out of the lower face, and the highest point that was calculated before that lies only 0.4 eV over the landing, in r²SCAN+rVV10 on the quicker settings. So the element probably gets through far more easily than the barrier suggests, which is only that for the same atom to come out. 1 of the proposed minima didn't relax in DFT, and could be lower.", "r²SCAN+rVV10": 1.67, "HSE06+D3(BJ)": 1.9, "rev-vdW-DF2": 1.47, "RPBE+D3(0)": 1.13}, {"member": "F", "note": "There is no barrier to give, as no path gave a reliable top."}, {"member": "Si", "note": "A trap lies on the path, out of which the atom has to climb about 3.1 eV in r²SCAN+rVV10, more than the barrier from above. In r²SCAN+rVV10 the top lies 1.6 eV under the free atom, so the barrier and any rate are only those of moving between two bound sites, and not of getting free. In r²SCAN+rVV10 the opening holds the atom 2.2 eV more tightly than the perfect sheet's face does, so getting away costs more than passing.", "r²SCAN+rVV10": 0.9, "HSE06+D3(BJ)": 1.13, "rev-vdW-DF2": 0.84, "RPBE+D3(0)": 0.71}, {"member": "S", "note": "Another proposed path gave no reliable top, and could be lower.", "r²SCAN+rVV10": 1.86, "HSE06+D3(BJ)": 1.92, "rev-vdW-DF2": 1.81, "RPBE+D3(0)": 1.94}, {"member": "Cl", "note": "In r²SCAN+rVV10 the top lies 1.0 eV over the free atom, so a landed atom leaves the sheet more easily than it passes, unless leaving has as high a barrier, which wasn't calculated.", "r²SCAN+rVV10": 2.68, "HSE06+D3(BJ)": 2.68, "rev-vdW-DF2": 2.51, "RPBE+D3(0)": 2.28}, {"member": "Se", "note": "In r²SCAN+rVV10 the top lies 0.8 eV over the free atom, so a landed atom leaves the sheet more easily than it passes, unless leaving has as high a barrier, which wasn't calculated.", "r²SCAN+rVV10": 2.13, "HSE06+D3(BJ)": 2.33, "rev-vdW-DF2": 2.07, "RPBE+D3(0)": 2.18}, {"member": "Br", "note": "In r²SCAN+rVV10 the top lies 1.9 eV over the free atom, so a landed atom leaves the sheet more easily than it passes, unless leaving has as high a barrier, which wasn't calculated.", "r²SCAN+rVV10": 3.31, "HSE06+D3(BJ)": 3.21, "rev-vdW-DF2": 3.21, "RPBE+D3(0)": 3.32}], "agreement": {"margin": 0.1, "all methods": {"on_each_member's_sign": {"agree": 7, "disagree": 0}, "on_each_pair's_order": {"agree": 18, "disagree": 0, "too_close_to_tell": 3}}, "HSE06+D3(BJ) against r²SCAN+rVV10": {"on_each_member's_sign": {"agree": 7, "disagree": 0}, "on_each_pair's_order": {"agree": 19, "disagree": 0, "too_close_to_tell": 2}, "mean_difference": 0.0957, "mean_absolute_difference_as_percent_of_the_mean_size": 6.5, "mean_absolute_difference_in_changes_between_members_as_percent_of_their_mean_size": 14.3}, "rev-vdW-DF2 against r²SCAN+rVV10": {"on_each_member's_sign": {"agree": 7, "disagree": 0}, "on_each_pair's_order": {"agree": 20, "disagree": 0, "too_close_to_tell": 1}, "mean_difference": -0.119, "mean_absolute_difference_as_percent_of_the_mean_size": 6.2, "mean_absolute_difference_in_changes_between_members_as_percent_of_their_mean_size": 7.3}, "RPBE+D3(0) against r²SCAN+rVV10": {"on_each_member's_sign": {"agree": 7, "disagree": 0}, "on_each_pair's_order": {"agree": 19, "disagree": 0, "too_close_to_tell": 2}, "mean_difference": -0.194, "mean_absolute_difference_as_percent_of_the_mean_size": 12.2, "mean_absolute_difference_in_changes_between_members_as_percent_of_their_mean_size": 28.0}}}, {"quantity": "the atom's binding energy in the deepest minimum that was found at the opening with the sheet's atoms in their places, from the free atom (positive where it binds), in eV", "methods_and_checks": ["Plane-wave PAW DFT in VASP 6.6.1, on a neutral, free-standing sheet. r²SCAN+rVV10 (in TaS₂ and NbS₂, rev-vdW-DF2) relaxed the minima and paths, which the learned potential PET-MAD-S 1.6 proposed, and the other functionals are single points at its structures. Energies are static, with no zero-point terms. This kind missed its only measured barrier: r²SCAN+rVV10 gives 4.2 eV for H through flat graphene, four times the 1.0 eV that one lab infers for it (Sun et al., arXiv:1912.09220), perhaps of another process. H's binding to graphene is within 3% of a value inferred from its lifetime on graphite, and Si's bond in graphene's vacancy within 4% of its imaged length. Six of seven observed sites or moments are right. The exception is H on h-BN, which is seen on B in a thin film, and here rests unbonded. Nothing is checked for the chalcogenides, or for a barrier at a defect. The search can miss a lower path or minimum. Two random cases that were searched again, harder and from another seed, gave the same within 1 meV, which is too few to say how often. The cell's size is still untested for atoms. The other functionals are at the main one's lattice constant, so part of their spread is strain. In graphene and h-BN, RPBE gains about 0.8 eV for each Å by which the sheet's bonds lengthen in all, which can be most of a low barrier, and rev-vdW-DF2 a third of that. "], "members": [{"member": "H", "r²SCAN+rVV10": 2.19, "HSE06+D3(BJ)": 2.18, "rev-vdW-DF2": 2.27, "RPBE+D3(0)": 2.15}, {"member": "C", "note": "In r²SCAN+rVV10 a minimum with an atom of the sheet out of its place lies 3.03 eV deeper. At the deepest minimum the final single point has a moment of 1.0 μB, and the search had 0.0, so the structure may not be that state's own.", "r²SCAN+rVV10": 4.72, "HSE06+D3(BJ)": 4.71, "rev-vdW-DF2": 4.77, "RPBE+D3(0)": 4.57}, {"member": "N", "r²SCAN+rVV10": 2.15, "HSE06+D3(BJ)": 2.03, "rev-vdW-DF2": 2.56, "RPBE+D3(0)": 2.38}, {"member": "O", "note": "1 of the proposed minima didn't relax in DFT, and could be lower.", "r²SCAN+rVV10": 3.46, "HSE06+D3(BJ)": 3.38, "rev-vdW-DF2": 3.72, "RPBE+D3(0)": 3.34}, {"member": "F", "r²SCAN+rVV10": 3.08, "HSE06+D3(BJ)": 2.9, "rev-vdW-DF2": 3.32, "RPBE+D3(0)": 2.97}, {"member": "Si", "note": "In r²SCAN+rVV10 a minimum with an atom of the sheet out of its place lies 1.84 eV deeper.", "r²SCAN+rVV10": 2.79, "HSE06+D3(BJ)": 2.76, "rev-vdW-DF2": 2.83, "RPBE+D3(0)": 2.6}, {"member": "S", "note": "Another proposed path gave no reliable top, and could be lower.", "r²SCAN+rVV10": 1.93, "HSE06+D3(BJ)": 1.95, "rev-vdW-DF2": 2.08, "RPBE+D3(0)": 1.84}, {"member": "Cl", "r²SCAN+rVV10": 1.7, "HSE06+D3(BJ)": 1.55, "rev-vdW-DF2": 1.83, "RPBE+D3(0)": 1.65}, {"member": "Se", "r²SCAN+rVV10": 1.32, "HSE06+D3(BJ)": 1.29, "rev-vdW-DF2": 1.49, "RPBE+D3(0)": 1.21}, {"member": "Br", "r²SCAN+rVV10": 1.37, "HSE06+D3(BJ)": 1.18, "rev-vdW-DF2": 1.46, "RPBE+D3(0)": 1.33}], "agreement": {"margin": 0.1, "all methods": {"on_each_member's_sign": {"agree": 10, "disagree": 0}, "on_each_pair's_order": {"agree": 42, "disagree": 2, "too_close_to_tell": 1}}, "HSE06+D3(BJ) against r²SCAN+rVV10": {"on_each_member's_sign": {"agree": 10, "disagree": 0}, "on_each_pair's_order": {"agree": 42, "disagree": 0, "too_close_to_tell": 3}, "mean_difference": -0.078, "mean_absolute_difference_as_percent_of_the_mean_size": 3.3, "mean_absolute_difference_in_changes_between_members_as_percent_of_their_mean_size": 7.5}, "rev-vdW-DF2 against r²SCAN+rVV10": {"on_each_member's_sign": {"agree": 10, "disagree": 0}, "on_each_pair's_order": {"agree": 43, "disagree": 0, "too_close_to_tell": 2}, "mean_difference": 0.162, "mean_absolute_difference_as_percent_of_the_mean_size": 6.6, "mean_absolute_difference_in_changes_between_members_as_percent_of_their_mean_size": 10.7}, "RPBE+D3(0) against r²SCAN+rVV10": {"on_each_member's_sign": {"agree": 10, "disagree": 0}, "on_each_pair's_order": {"agree": 43, "disagree": 0, "too_close_to_tell": 2}, "mean_difference": -0.067, "mean_absolute_difference_as_percent_of_the_mean_size": 4.6, "mean_absolute_difference_in_changes_between_members_as_percent_of_their_mean_size": 9.4}}}]}